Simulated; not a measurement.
{"formula": "Rb2PuI2Br4", "space_group": "C2/m", "property": "magnetic ground state among collinear orders", "method": {"name": "r²SCAN+rVV10", "program": "dft", "known_error": "On compounds of Ce, Yb and the actinides in our tests, it told rightly whether a magnet has a net moment or is an antiferromagnet in 29 of 41, and gave moments to 30 of 43 that have no magnetic order."}, "notes": ["The moments are spins alone, and a site's is that within a sphere whose radius is about 0.4 of its atom's shortest bond.", "The values with spin–orbit coupling rest on a further run, with no atom moved and the spins started along c. All the others leave it out. A small change in an actinide's spin doesn't show that the coupling matters little.", "A partly filled 5f shell has several states in r²SCAN, and a calculation can end in one that is up to 0.1 eV per atom above the lowest, with another gap and another ranking of the magnetic orders. An order of the 5f electrons can distort a crystal far more here than it really does: in our tests it strained a cubic one by 3.5%.", "The moments on plutonium are the spins alone, without the orbital moment, which opposes the spin and is usually as large or larger. The real moments on plutonium, and their order, may be quite different, or they may vanish.", "r²SCAN puts the filled 5f levels of plutonium too high and the empty ones too low, so the real gap may be much wider than r²SCAN's, as it was by 1.5 to 2 eV in our tests of three dioxides."], "caution": "Some of these results are doubtful; see the notes after them.", "values": {"magnetic_order": "antiferromagnetic", "kind_of_order_is_decided_in_this_method": true, "net_moment_μB_per_formula_unit": 0.0, "site_moments_μB": {"Pu": [4.07, -4.07], "I": [0.05, -0.05], "Br": [0.04, -0.04]}, "with_spin_orbit": {"sizes_of_spin_moments_μB": {"Pu": 3.86}}, "without_it_on_the_same_k_points": {"sizes_of_spin_moments_μB": {"Pu": 4.07}}, "list_of_orders_from_another_structure_or_filling": [{"order": "the ground state's order (spins opposed in half of the Pu–Pu pairs at 7.74 Å and half at 7.92 Å)", "energy_meV_per_magnetic_atom": -205}, {"order": "spins opposed in none of the Pu–Pu pairs at 7.74 Å and all at 7.92 Å", "energy_meV_per_magnetic_atom": -10.6}, {"order": "spins opposed in all of the Pu–Pu pairs at 7.74 Å and half at 7.92 Å", "energy_meV_per_magnetic_atom": -6.9}, {"order": "parallel spins", "energy_meV_per_magnetic_atom": 0}]}, "structure": {"cell": {"a": 13.618, "b": 7.654, "c": 7.851, "beta": 122.79}, "sites": [["Rb", "4i", 0.2399, 0, 0.7047], ["Pu", "2a", 0, 0, 0], ["I", "4i", 0.2591, 0, 0.1929], ["Br", "8j", 0.0332, 0.2486, 0.2795]], "relaxed_in": "r²SCAN+rVV10", "starting_structure": "a calculated one from the Alexandria database"}, "ground_state": {"method": "r²SCAN+rVV10", "program": "dft", "energy_above_hull_meV_per_atom": 34}, "notes_on_the_results": {"notes": ["By their coarse meshes of k-points, the list's energies can be several meV off.", "The crystal's relaxation began in space group I4/mmm with 9 atoms in the primitive cell, and didn't keep that symmetry.", "Spins are parallel out to 7.65 Å, and opposed in all of the Pu–Pu pairs at 7.81 Å and in all at 7.85 Å. With its spins parallel, the net moment is 4.00 μB per formula unit, which counts the spin outside the spheres too.", "This is the lowest state found from four collinear starts. The list's distances and energies, per Pu, are from rougher runs with fewer k-points, on the structure to which parallel spins first relaxed. With the two compared states relaxed and with the full k-points, this state lies 1.9 meV per Pu below parallel spins.", "Parallel spins gain 298 meV per Pu by a distortion that changes the crystal's symmetry, to which an opposed order led, and the comparison allows for that. Much of that gain may come from another filling of the f orbitals, and not from the atoms' moves.", "The list is from before parallel spins gained 298 meV per Pu, so its differences hold much of that gain, and aren't couplings of the spins."]}}